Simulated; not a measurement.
{"title": "First ligand exchange, on hydroxylated anatase TiO₂(001), with 4.7 terminal OH per nm²: TiCp(OMe)₃ binds at O–H and loses OMe as MeOH", "sort": "first ligand exchange", "process": "Steps of this sort occur in a precursor's half-cycle of atomic layer deposition. These molecules and this surface are one of many combinations that were calculated for comparison, and need not be a working process.", "equation": "O–H* + TiCp(OMe)₃ → O–Ti(C₅H₅)(OMe)₂* + MeOH", "notation": "A star marks what is bound to the surface. Cp is cyclopentadienyl and OMe is methoxo.", "surface": "hydroxylated anatase TiO₂(001), with 4.7 terminal OH per nm²", "molecules": ["TiCp(OMe)₃, (cyclopentadienyl)trimethoxotitanium", "MeOH, methanol"], "series": [{"series": "on several surfaces: TiCp(OMe)₃ binds at X–H and loses OMe as MeOH", "what_changes": "the surface", "here": "hydroxylated anatase TiO₂(001), with 4.7 terminal OH per nm²"}, {"series": "on hydroxylated anatase TiO₂(001), with 4.7 terminal OH per nm²: Ti(C₅H₅)L₃ binds at O–H and loses L as HL", "what_changes": "the ligand L", "here": "OMe"}, {"series": "on hydroxylated anatase TiO₂(001), with 4.7 terminal OH per nm²: a precursor of Ti binds at O–H and loses OMe as MeOH", "what_changes": "the rest of the precursor", "here": "TiCp(OMe)₃"}], "method": {"slab": "The slab was cut from the bulk crystal, with 4 trilayers, of which the lowest 2 are held. Split water has opened every third row of its Ti–O–Ti bridges, at places that were sought with the learned potential PET-MAD and ranked in r²SCAN+rVV10. Its back has the same ending, which is held too. The cell has r²SCAN+rVV10's own lattice constants. The spacing of the opened rows is this cell's, and the slab leaves out the real clean face's reconstruction. One OH in six gives no hydrogen bond. For this record DFT relaxed all but the 63 held atoms of the slab's 126 (Ti₃₆H₁₂O₇₈), in a periodic cell of 11.33 by 11.33 Å at 90° (1.28 nm²) that is 30 Å high.", "dft": "Plane-wave PAW DFT in our DFT code, with a cutoff of 540 eV (around which the plane waves fade out), a 2×2 mesh of k-points shifted from Γ by 0.5 and 0.5 of a step, Gaussian smearing of 0.01 eV and a dipole correction. Each gas is one molecule in a box, at the same cutoff. Structures were converged on r²SCAN+rVV10's own forces, to 0.03 eV/Å unless a doubt says otherwise, by our optimiser, in which a learned potential only chooses the next point. Each energy is then a single point with a search for lower electronic states, magnetic ones included. The values in HSE06-D3(BJ), rev-vdW-DF2, RPBE and ωB97M-V are such single points on r²SCAN+rVV10's structures, and not those methods' own minima or saddles. RPBE has no dispersion term, so can put a state that dispersion binds, as it does a large adsorbed molecule, far too high.", "search": "Paths were searched with the potential PET-MAD (PET-MAD-S 1.6, learned from r²SCAN without spin), with D3(BJ) added. From 26 choices of reacting atoms it relaxed 224 poses with the bonds half made, tried to climb from 32 of them to saddles, and drove the bonds from 20 other starts, and found 34 paths, repeats included. The choices were of these sorts: at an OH bonded to one Ti, with that group's own hydrogen; at an OH bonded to one Ti, with the proton of a neighbour, an OH bonded to one Ti; at an OH bonded to one Ti, with that group's own hydrogen, from a start that also touches an OH bonded to one Ti; at an OH bonded to one Ti, with that group's own hydrogen, from a start that also touches an O atom bonded to three Ti. A second learned potential made 188 further searches for saddles and relaxed 200 poses of the adsorbed gas. 5 of the lowest paths were then tried in DFT. The record gives one that runs downhill from the gas if there is one, and otherwise the lowest, preferring those without side reactions. Each saddle has a negative curvature in DFT, and was followed down on both sides. A lower path, or another reaction altogether, may exist. Any barrier between the gas and the path's start wasn't searched for in DFT.", "zero_point_terms": "They are harmonic, from the vibrations of 12 atoms at and around the reacting bonds, with all the others held. Each is for r²SCAN+rVV10's own states, and needn't suit a method whose value is between others. None is given for a value whose free molecule isn't wholly among those atoms.", "warnings": "The optimiser's points go through the program's interface for dynamics, which can warn of a trajectory's energy whenever the search jumps to an unrelated structure. A real change of electronic state at a given structure shows against its single point, and is then listed as a doubt."}, "known_errors": ["This sort of step missed our check against measurements. Against 4 measured apparent activation energies, of silanes with silica's OH and of water with Al–CH₃, with zero-point terms added, r²SCAN+rVV10 was off by 0.27 eV on average (31% of their mean size), and too low in 2. On the same structures the error was 0.26 eV (30%) in HSE06-D3(BJ), 0.28 eV (33%) in rev-vdW-DF2, 0.48 eV (56%) in RPBE. Of 5 differences over 0.3 eV between those cases, r²SCAN+rVV10 had the right sign in 3, and was off by 0.45 eV (55%) on average. One reference was measured in supercritical CO₂, and one is our slope through two measured rates. No barrier of a metal precursor, or on a nitride, was checked. As a rough test of energies, one molecule's ligand exchanges in r²SCAN+rVV10 released this share of a whole cycle's measured heat, which includes the film's condensation: 72% for Al₂O₃.", "In 97 random steps of this kind, searched with one potential, a second search with twice the tries found a path more than 0.1 eV lower, or one with no barrier, in 16, where barriers averaged 0.9 eV. Three slower ones hadn't ended, and neither search can find a mechanism that wasn't among its routes.", "On our structures, mostly of non-metals, VASP's single points repeated 133 of r²SCAN+rVV10's barriers to 0.008 eV on average (1% of their mean size), and 159 reaction energies to 0.012 eV (1%). A finer k-mesh moved such values by under 0.01 eV on average (under 1%), and by 0.17 eV at most.", "Energies are electronic ones, extrapolated to no smearing, with no zero-point, thermal or entropy terms and no spin–orbit coupling. They hold for this slab and coverage, and the slab's size wasn't varied for this case."], "doubts": ["Some of these results are doubtful; see the notes after them."], "reacting_bonds": {"site_and_mechanism": "at an OH bonded to one Ti, with the proton of a neighbour, an OH bonded to one Ti", "bonds_to_form": ["H125–O139", "Ti127–O117"], "bonds_to_break": ["O118–H125"], "bonds_free_to_break_or_stay": ["Ti127–O139"]}, "outcome": "One saddle was found on the path. The path's largest rise is from the adsorbed complex to the products apart.", "values": [{"quantity": "barrier"}, {"quantity": "saddle's energy from the gas"}, {"quantity": "reverse barrier"}, {"quantity": "largest rise", "definition": "Each method's own largest rise from one state to a later one, between the reactants and the products, among the states that it calculated. In r²SCAN+rVV10 it's from the adsorbed complex to the products apart.", "eV": {"r²SCAN+rVV10": 0.86, "HSE06-D3(BJ)": 0.57, "rev-vdW-DF2": 0.37, "RPBE": 1.55, "ωB97M-V": 0.87}, "agreement": "The slab's 4 methods with dispersion span 0.50 eV, or 58% of r²SCAN+rVV10's value.", "zero_point_term_to_add_eV": {"r²SCAN+rVV10": -0.06}}, {"quantity": "adsorption energy", "definition": "The energy of the adsorbed complex less that of the reactants apart. It's negative where the gas binds, before it reacts. Only places near the reacting sites were searched.", "eV": {"r²SCAN+rVV10": -1.4, "HSE06-D3(BJ)": -1.32, "rev-vdW-DF2": -0.84, "RPBE": 1.55, "ωB97M-V": -1.46}, "agreement": "The slab's 4 methods with dispersion agree on the sign, and span 0.62 eV, or 44% of r²SCAN+rVV10's value. RPBE, without dispersion, has the opposite sign to r²SCAN+rVV10."}, {"quantity": "reaction energy", "definition": "The energy of the products apart less that of the reactants apart. It's negative where the step releases energy. The surface after was relaxed from this path's end, and may not be in its lowest form.", "eV": {"r²SCAN+rVV10": -0.54, "HSE06-D3(BJ)": -0.75, "rev-vdW-DF2": -0.48, "RPBE": 0.19, "ωB97M-V": -0.59}, "agreement": "The slab's 4 methods with dispersion agree on the sign, and span 0.27 eV, or 50% of r²SCAN+rVV10's value. RPBE, without dispersion, has the opposite sign to r²SCAN+rVV10."}, {"quantity": "reaction energy to the lowest product found", "definition": "The same equation's energy, to the lowest product of a separate search over sites and conformers, which a learned potential proposed and DFT relaxed. No path to that product was calculated. This case's series take this value. Its route or site, before it relaxed: at an OH bonded to one Ti, with that group's own hydrogen, from a start that also touches an OH bonded to one Ti. In it O116 is bonded to H121, Ti105 and Ti127; O123 is bonded to Ti106 and Ti127. It's the lower of the two in r²SCAN+rVV10, but in RPBE the product of the plain reaction energy lies lower.", "eV": {"r²SCAN+rVV10": -0.98, "HSE06-D3(BJ)": -1.06, "rev-vdW-DF2": -0.76, "RPBE": 0.46, "ωB97M-V": -0.98}, "agreement": "The slab's 4 methods with dispersion agree on the sign, and span 0.30 eV, or 31% of r²SCAN+rVV10's value. RPBE, without dispersion, has the opposite sign to r²SCAN+rVV10."}, {"quantity": "reaction energy before anything leaves", "definition": "The energy of the path's end less that of the reactants apart.", "eV": {"r²SCAN+rVV10": -1.01, "HSE06-D3(BJ)": -1.06, "rev-vdW-DF2": -0.8, "RPBE": 0.53, "ωB97M-V": -1.01}, "agreement": "The slab's 4 methods with dispersion agree on the sign, and span 0.26 eV, or 26% of r²SCAN+rVV10's value. RPBE, without dispersion, has the opposite sign to r²SCAN+rVV10."}, {"quantity": "desorption energy of what leaves", "definition": "The energy of the products apart less that of the path's end. It includes the surface's relaxation afterwards, and no barrier to it was searched for.", "eV": {"r²SCAN+rVV10": 0.47, "HSE06-D3(BJ)": 0.3, "rev-vdW-DF2": 0.32, "RPBE": -0.34, "ωB97M-V": 0.41}, "agreement": "The slab's 4 methods with dispersion agree on the sign, and span 0.17 eV, or 36% of r²SCAN+rVV10's value. RPBE, without dispersion, has the opposite sign to r²SCAN+rVV10.", "zero_point_term_to_add_eV": {"r²SCAN+rVV10": -0.1}}], "states": {"about": "All of these are r²SCAN+rVV10's, unless a key names another method. An atom's number is its place in the cell, and a bonded neighbour is any atom within about 1.3 times the sum of the covalent radii, which at a saddle can be a mere contact. Energies count from the surface before the step, with any arriving gas far away. An imaginary wavenumber is from DFT's curvature along a direction that the optimiser's model gave, so its size is a lower limit. Stiff vibrations are the harmonic ones above 1300 cm⁻¹, of the atoms around the reacting bonds alone. A slab's gap and edges are those of the whole thin slab at its k-points, surface states and underside included, so they aren't the material's own. Those points omit Γ, so they can overstate even the slab's gap, and serve only to compare states. Where a molecule has no bound empty level, its LUMO is a state of its box. The dipole is the whole cell's, and is positive where its positive end is on top.", "in_order": [{"state": "the surface before the step", "is": "a minimum", "lengths_Å": {"O118–H125": 0.97}, "stiff_vibrations_per_cm": [2971, 3618], "bonded_neighbours_Å": {"O117": "H120 1.00, Ti107 1.77", "O118": "H125 0.97, Ti104 1.84", "H125": "O118 0.97"}, "bader_charges_e": {"O117": -1.17, "O118": -1.18, "H125": 0.62}, "gap_eV": {"r²SCAN+rVV10": 3.1, "HSE06-D3(BJ)": 4.25}, "band_edges_from_the_vacuum_eV": {"r²SCAN+rVV10": {"highest_filled": -8.0, "lowest_empty": -4.9}, "HSE06-D3(BJ)": {"highest_filled": -8.79, "lowest_empty": -4.54}}, "dipole_e_Å": 0.01}, {"state": "the arriving gas", "is": "a molecule of TiC₈H₁₄O₃", "lengths_Å": {"Ti127–O139": 1.81}, "stiff_vibrations_per_cm": [1470, 1483, 1488, 2969, 3020, 3039], "bonded_neighbours_Å": {"Ti127": "O139 1.81, O149 1.82, O144 1.83, C132 2.38, C128 2.38, C129 2.38, C130 2.41, C131 2.41", "O139": "C138 1.39, Ti127 1.81"}, "bader_charges_e": {"Ti127": 2.15, "O139": -1.16}, "homo_lumo_gap_eV": {"r²SCAN+rVV10": 4.29, "HSE06-D3(BJ)": 5.38}}, {"state": "the adsorbed complex", "is": "a minimum off the path, the lowest that was found with the gas whole, which may lie at another site", "energy_eV": -1.4, "lengths_Å": {"Ti127–O139": 2.02, "O139–Ti108": 2.04, "O149–Ti101": 2.05}, "stiff_vibrations_per_cm": [1472, 1487, 1501, 3051, 3065, 3135, 3161, 3824], "bonded_neighbours_Å": {"Ti101": "O111 1.82, O91 1.92, O92 1.95, O112 1.98, O82 2.04, O149 2.05", "Ti108": "O112 1.88, O96 1.92, O90 1.95, O119 1.97, O97 2.01, O139 2.04", "Ti127": "O144 1.78, O139 2.02, O149 2.05, O112 2.06, C131 2.41, C130 2.41, C129 2.43, C132 2.44, C128 2.48", "O139": "C138 1.43, Ti127 2.02, Ti108 2.04", "O149": "C148 1.42, Ti127 2.05, Ti101 2.05"}, "bader_charges_e": {"Ti101": 2.37, "Ti108": 2.37, "Ti127": 2.15, "O139": -1.19, "O149": -1.19, "sum over the atoms from the gas": 0.13}, "gap_eV": {"r²SCAN+rVV10": 2.64, "HSE06-D3(BJ)": 3.56}, "dipole_e_Å": 0.91, "other_bonds_since_the_reactants": "Ti101–O149, Ti104–O119, Ti108–O139 and O112–Ti127 formed"}, {"state": "the path's start", "is": "a minimum", "energy_eV": -0.98, "lengths_Å": {"H125–O139": 1.43, "Ti127–O117": 4.59, "O118–H125": 1.05, "Ti127–O139": 1.91}, "stiff_vibrations_per_cm": [1467, 1491, 1498, 2149, 2985, 3002, 3056, 3069], "bonded_neighbours_Å": {"O117": "H120 1.00, Ti107 1.76", "O118": "H125 1.05, Ti104 1.80", "H125": "O118 1.05", "Ti127": "O149 1.78, O144 1.81, O139 1.91, C129 2.36, C130 2.36, C131 2.37, C128 2.39, C132 2.39", "O139": "C138 1.42, Ti127 1.91"}, "bader_charges_e": {"O117": -1.15, "O118": -1.21, "H125": 0.66, "Ti127": 2.14, "O139": -1.17, "sum over the atoms from the gas": 0.1}, "gap_eV": {"r²SCAN+rVV10": 1.94, "HSE06-D3(BJ)": 2.83}, "dipole_e_Å": 0.6}, {"state": "the saddle", "is": "a saddle", "energy_eV": -0.73, "lengths_Å": {"H125–O139": 1.22, "Ti127–O117": 2.84, "O118–H125": 1.19, "Ti127–O139": 1.98}, "angles_deg": {"O118–H125–O139": 167, "Ti127–O139–H125": 137, "O139–Ti127–O117": 71}, "imaginary_wavenumber_per_cm": 286, "stiff_vibrations_per_cm": [1477, 1485, 1489, 1501, 3010, 3084, 3089, 3100], "bonded_neighbours_Å": {"O117": "H120 1.00, Ti107 1.80", "O118": "H125 1.19, Ti104 1.75", "H125": "O118 1.19, O139 1.22", "Ti127": "O149 1.79, O144 1.82, O139 1.98, C132 2.38, C128 2.38, C129 2.40, C131 2.40, C130 2.42", "O139": "H125 1.22, C138 1.43, Ti127 1.98"}, "bader_charges_e": {"O117": -1.18, "O118": -1.15, "H125": 0.65, "Ti127": 2.15, "O139": -1.18}, "gap_eV": {"r²SCAN+rVV10": 1.88, "HSE06-D3(BJ)": 2.79}, "dipole_e_Å": 0.67}, {"state": "the path's end", "is": "a minimum", "energy_eV": -1.01, "lengths_Å": {"H125–O139": 0.99, "Ti127–O117": 2.11, "O118–H125": 1.73, "Ti127–O139": 2.23}, "bonded_neighbours_Å": {"O117": "H120 1.01, Ti107 1.89, Ti127 2.11", "O118": "Ti104 1.70", "H125": "O139 0.99", "Ti127": "O149 1.80, O144 1.83, O117 2.11, O139 2.23, C128 2.33, C132 2.36, C129 2.41, C131 2.42, C130 2.46", "O139": "H125 0.99, C138 1.43, Ti127 2.23"}, "bader_charges_e": {"O117": -1.25, "O118": -1.09, "H125": 0.64, "Ti127": 2.15, "O139": -1.18}, "gap_eV": {"r²SCAN+rVV10": 1.93, "HSE06-D3(BJ)": 2.86}, "dipole_e_Å": 0.64}, {"state": "the surface after the step", "is": "a minimum", "lengths_Å": {"Ti127–O117": 1.98}, "stiff_vibrations_per_cm": [2391], "bonded_neighbours_Å": {"O117": "H120 1.03, Ti107 1.91, Ti127 1.98", "O118": "Ti104 1.69", "Ti127": "O144 1.78, O149 1.79, O117 1.98, C128 2.33, C129 2.35, C130 2.37, C132 2.38, C131 2.39"}, "bader_charges_e": {"O117": -1.26, "O118": -1.05, "Ti127": 2.13}, "gap_eV": {"r²SCAN+rVV10": 2.4, "HSE06-D3(BJ)": 3.31}, "band_edges_from_the_vacuum_eV": {"r²SCAN+rVV10": {"highest_filled": -6.38, "lowest_empty": -3.98}, "HSE06-D3(BJ)": {"highest_filled": -6.91, "lowest_empty": -3.6}}, "dipole_e_Å": 0.66}, {"state": "the leaving gas", "is": "a molecule of CH₄O", "lengths_Å": {"H125–O139": 0.96}, "stiff_vibrations_per_cm": [1376, 1475, 1495, 1508, 2989, 3037, 3113, 3832], "bonded_neighbours_Å": {"H125": "O139 0.96", "O139": "H125 0.96, C138 1.42"}, "bader_charges_e": {"H125": 0.56, "O139": -1.11}, "homo_lumo_gap_eV": {"r²SCAN+rVV10": 6.43, "HSE06-D3(BJ)": 7.07}}]}, "structures": {"about": "Positions in Å of the reacting groups and the atoms that hold them, with the vacuum along +z. The slab is periodic in its plane, so two bonded atoms may be printed a cell apart. The minima and saddles are r²SCAN+rVV10's.", "the path's start": "Ti104 7.56 1.38 15.53; Ti107 3.78 1.43 15.53; O117 3.80 2.46 16.97; O118 7.83 2.47 16.93; H120 3.67 3.45 17.00; H125 8.01 2.36 17.96; Ti127 6.77 2.23 20.45; C128 6.12 4.28 21.48; C129 5.01 3.39 21.51; C130 4.61 3.15 20.18; C131 5.48 3.86 19.33; C132 6.40 4.57 20.13; H133 6.66 4.64 22.34; H134 4.57 2.96 22.40; H135 3.82 2.49 19.86; H136 5.47 3.85 18.25; H137 7.20 5.19 19.76; C138 9.39 3.35 19.60; O139 8.32 2.45 19.35; H140 10.34 2.84 19.40; H141 9.39 3.67 20.64; H142 9.31 4.23 18.96; C143 7.52 1.90 23.43; O144 7.48 1.75 22.04; H145 6.81 2.65 23.77; H146 8.52 2.20 23.74; H147 7.28 0.95 23.91; C148 5.22 -0.03 18.98; O149 6.14 0.74 19.72; H150 5.71 -0.40 18.08; H151 4.89 -0.88 19.58; H152 4.36 0.57 18.68", "the saddle": "Ti104 7.53 1.37 15.54; Ti107 3.78 1.42 15.54; O117 3.94 2.40 17.04; O118 7.46 2.42 16.93; H120 3.83 3.39 17.00; H125 6.71 2.39 17.85; Ti127 4.50 1.82 19.77; C128 3.37 2.73 21.65; C129 2.37 2.40 20.72; C130 2.54 3.23 19.58; C131 3.65 4.07 19.82; C132 4.17 3.76 21.10; H133 3.53 2.25 22.61; H134 1.62 1.63 20.83; H135 1.95 3.18 18.68; H136 4.06 4.79 19.13; H137 5.03 4.21 21.56; C138 7.10 3.18 19.75; O139 6.14 2.52 18.92; H140 8.09 3.06 19.30; H141 7.11 2.74 20.74; H142 6.88 4.25 19.80; C143 5.17 -0.22 21.78; O144 5.45 0.93 21.03; H145 4.55 0.02 22.65; H146 6.11 -0.64 22.15; H147 4.66 -0.97 21.17; C148 2.42 -0.19 18.80; O149 3.66 0.39 19.09; H150 2.58 -1.14 18.27; H151 1.87 -0.40 19.72; H152 1.82 0.46 18.16", "the path's end": "Ti104 7.54 1.39 15.57; Ti107 3.76 1.42 15.51; O117 3.87 2.31 17.17; O118 7.63 2.47 16.89; H120 3.82 3.31 17.09; H125 6.33 2.81 17.97; Ti127 4.13 1.74 19.19; C128 2.84 1.87 21.14; C129 1.91 2.02 20.09; C130 2.18 3.23 19.43; C131 3.29 3.84 20.07; C132 3.69 3.00 21.14; H133 2.92 1.02 21.81; H134 1.14 1.32 19.80; H135 1.65 3.61 18.57; H136 3.77 4.75 19.76; H137 4.53 3.16 21.80; C138 6.63 3.70 19.68; O139 5.75 3.18 18.68; H140 7.42 4.28 19.20; H141 7.06 2.89 20.27; H142 6.06 4.36 20.33; C143 5.71 -0.24 20.68; O144 5.56 1.00 20.05; H145 5.33 -0.20 21.71; H146 6.78 -0.50 20.72; H147 5.18 -1.02 20.14; C148 2.44 -0.80 18.70; O149 3.49 0.12 18.76; H150 2.81 -1.76 18.34; H151 2.00 -0.95 19.70; H152 1.65 -0.45 18.03"}, "notes_on_the_results": {"doubts": ["The path's start lies 0.42 eV above the adsorbed complex. No path up to it was converged, so a higher saddle may lie there. Or a much easier way may start from that complex.", "Another proposed path, which might be lower, came to nothing in DFT. The path has a hump, at which no saddle was found."]}, "run_times": ["search for the step's paths with the learned potential PET-MAD and D3(BJ) (152 atoms): 5,574 s on 16 vCPUs (Intel Xeon).", "first guesses at the step's saddles with the learned potential PET-MAD and D3(BJ) (152 atoms): 808 s on 16 vCPUs (AMD EPYC).", "searches for saddles and their ends with a learned potential, and not DFT, 3 runs (152 atoms): 33 to 409 s each on one shared H100.", "turning groups about their bonds, with no energies: 4 s on 4 vCPUs (AMD EPYC).", "relaxations with a learned potential, and not DFT, 2 runs (146 to 152 atoms): 36 to 44 s each on one shared H100.", "checks of the proposed structures with the learned potential PET-MAD and D3(BJ), 2 runs (152 atoms): 104 to 884 s each on 8 vCPUs (AMD EPYC).", "r²SCAN+rVV10 relaxation in our DFT code, with the learned potential PET-MAD choosing the steps, 12 runs (126 to 152 atoms): 88 to 897 s each on 16 vCPUs (AMD EPYC, Intel Xeon).", "r²SCAN+rVV10 single point in our DFT code, with a search for lower electronic states, 15 runs (126 to 152 atoms): 220 to 741 s each on 16 vCPUs (AMD EPYC, AMD EPYC 9755, Intel Xeon, Intel Xeon 6975P-C, Intel Xeon Platinum 8488C).", "r²SCAN+rVV10 relaxation of a molecule in our DFT code, with the learned potential PET-MAD choosing the steps (26 atoms): 135 s on 16 vCPUs (Intel Xeon).", "r²SCAN+rVV10 single point of a molecule in our DFT code, with a search for lower electronic states (26 atoms): 46 s on 16 vCPUs (AMD EPYC).", "r²SCAN+rVV10 search for saddles and their ends in our DFT code, with the learned potential PET-MAD choosing the steps (152 atoms): 33,341 s on 16 vCPUs (Intel Xeon).", "search for the lowest product with the learned potential PET-MAD and D3(BJ) (152 atoms): 1,013 s on 16 vCPUs (AMD EPYC).", "relaxations with the learned potential PET-MAD and D3(BJ) (146 atoms): 143 s on 16 vCPUs (AMD EPYC).", "r²SCAN+rVV10 relaxation of a molecule in our DFT code, with the learned potential PET-MAD choosing the steps, 2 runs (6 atoms): 26 to 27 s each on 8 vCPUs (AMD EPYC).", "r²SCAN+rVV10 single point of a molecule in our DFT code, with a search for lower electronic states, 2 runs (6 atoms): 22 to 25 s each on 8 vCPUs (AMD EPYC, AMD EPYC 9755).", "rev-vdW-DF2 single point in our DFT code, with a search for lower electronic states, 2 runs (126 to 146 atoms): 188 to 200 s each on 16 vCPUs (AMD EPYC, Intel Xeon).", "RPBE single point in our DFT code, with a search for lower electronic states, 2 runs (126 to 146 atoms): 149 to 310 s each on 16 vCPUs (AMD EPYC, Intel Xeon).", "HSE06-D3(BJ) single point in our DFT code, with a search for lower electronic states (146 atoms): 37 s on one H100.", "ωB97M-V single point in our DFT code, with a search for lower electronic states, 2 runs (126 to 146 atoms): 94 to 132 s each on one H100.", "rev-vdW-DF2 single point of a molecule in our DFT code, with a search for lower electronic states (26 atoms): 35 s on 16 vCPUs (Intel Xeon).", "RPBE single point of a molecule in our DFT code, with a search for lower electronic states (26 atoms): 18 s on 16 vCPUs (Intel Xeon).", "HSE06-D3(BJ) single point of a molecule in our DFT code, with a search for lower electronic states (26 atoms): 10 s on one H100.", "ωB97M-V single point of a molecule in our DFT code, with a search for lower electronic states (26 atoms): 34 s on one H100.", "rev-vdW-DF2 single point of a molecule in our DFT code, with a search for lower electronic states (6 atoms): 23 s on 8 vCPUs (Intel Xeon).", "RPBE single point of a molecule in our DFT code, with a search for lower electronic states (6 atoms): 14 s on 8 vCPUs (Intel Xeon).", "HSE06-D3(BJ) single point of a molecule in our DFT code, with a search for lower electronic states (6 atoms): 24 s on 8 vCPUs (Intel Xeon).", "ωB97M-V single point of a molecule in our DFT code, with a search for lower electronic states (6 atoms): 50 s on 8 vCPUs (AMD EPYC).", "HSE06-D3(BJ) single point in our DFT code, with a search for lower electronic states (126 atoms): 33 s on one H200.", "rev-vdW-DF2 single points on 5 structures in our DFT code, with a search for lower electronic states (152 atoms): 644 s on 16 vCPUs (AMD EPYC).", "RPBE single points on 5 structures in our DFT code, with a search for lower electronic states (152 atoms): 663 s on 16 vCPUs (AMD EPYC).", "HSE06-D3(BJ) single points on 5 structures in our DFT code, with a search for lower electronic states (152 atoms): 185 s on one H100.", "ωB97M-V single points on 5 structures in our DFT code, with a search for lower electronic states (152 atoms): 649 s on one H100.", "r²SCAN+rVV10 force constants by finite differences in our DFT code, 7 runs (26 to 152 atoms): 484 to 3,271 s each on 16 vCPUs (AMD EPYC, AMD EPYC 9755, Intel Xeon).", "r²SCAN+rVV10 force constants by finite differences in our DFT code (6 atoms): 142 s on 8 vCPUs (Intel Xeon)."]}